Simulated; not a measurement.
{"formula": "CrOSe", "space_group": "C2/m", "property": "Bader charges", "method": {"name": "r²SCAN, with Bader's analysis of the density", "program": "our DFT code", "known_error": "In our tests on over 100 crystals, our DFT code's and VASP's mean charges of an element differed by 0.01 e in the median, and by about 0.3 e at most, in perchlorates, where our DFT code's match a calculation with all the electrons."}, "notes": ["A Bader charge is not an oxidation state: in a salt it's usually smaller, and in an alloy it also counts how the atoms share the space.", "Our own script averages the atoms' charges, and gives any maximum of the density on a bond between two like atoms of a non-metal or metalloid to those atoms.", "The remaining notes are on the crystal's structure and ground state.", "r²SCAN can choose the wrong magnetic order, or give one to a crystal that really has none."], "caution": "The crystal's structure or ground state is in some doubt; see the notes after the results.", "structure": {"cell": {"a": 14.544, "b": 3.382, "c": 3.894, "beta": 102.95}, "sites": [["Cr", "4i", 0.1925, 0, 0.1993], ["O", "4i", 0.2216, 0, 0.7265], ["Se", "4i", 0.431, 0, 0.7735]], "relaxed_in": "r²SCAN", "starting_structure": "a calculated one from the Alexandria database"}, "values": {"mean_charges_e": {"Cr": 1.62, "O": -1.25, "Se": -0.37}, "mean_basin_volumes_Å3": {"Cr": 9.2, "O": 11.9, "Se": 25.6}}, "ground_state": {"method": "r²SCAN", "program": "our DFT code", "energy_above_hull_meV_per_atom": 190, "magnetic_order": "antiferromagnetic"}, "notes_on_the_results": {"notes": ["The remaining notes are on the crystal's structure and ground state.", "Without a U, the gap in r²SCAN of a compound with moments on an open d shell can be several times too narrow."]}, "run_times": {"this_property": ["Our DFT code, r²SCAN single point with Bader charges (6 atoms, 392 k-points, spin-polarised): 81 s on 4 vCPUs (Intel Xeon)."]}}